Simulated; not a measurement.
{"series": "Br on C's site in 3C-SiC, at each charge, as a scatterer of heat", "what_changes": "the charge", "about": "These values are gathered from the members' own records, and the series may have further members that aren't given here. A pair of members is compared in the methods that have both. The methods disagree on it if two put it in opposite orders, each by more than any stated margin, and it's otherwise too close to tell if one is within that margin. Signs are counted likewise. A percentage is null where the mean size is within the margin. Agreement between methods doesn't show that they're right.", "quantities": [{"quantity": "the thermal resistivity that 1e20 defects per cm³ add at 300 K, in m K/kW", "methods_and_checks": ["Each value is from VASP's force constants in that method, our T-matrix for one defect, and phono3py's Boltzmann equation, with our own sum over the three lowest branches. HSE06 and PBEsol take part of their force constants from r²SCAN, so the three aren't independent. Scattering by free carriers is left out, and for dopants that give them the measured added resistivity is typically four times r²SCAN's. For other impurities r²SCAN's is typically off by a factor of 1.6, either way. Both missed our pass mark of 1.5. Defects nearly always lower the conductivity, so the tally of signs says little here."], "members": [{"member": "a charge of +3", "r²SCAN": 3.44, "HSE06": 3.46, "PBEsol": 3.82}, {"member": "a charge of +1", "r²SCAN": 3.5, "HSE06": 3.5, "PBEsol": 3.82}], "agreement": {"all methods": {"on_each_member's_sign": {"agree": 2, "disagree": 0}, "on_each_pair's_order": {"agree": 0, "disagree": 0, "too_close_to_tell": 1}}, "HSE06 against r²SCAN": {"on_each_member's_sign": {"agree": 2, "disagree": 0}, "on_each_pair's_order": {"agree": 1, "disagree": 0}, "mean_difference": 0.01, "mean_absolute_difference_as_percent_of_the_mean_size": 0.3, "mean_absolute_difference_in_changes_between_members_as_percent_of_their_mean_size": 33.3}, "PBEsol against r²SCAN": {"on_each_member's_sign": {"agree": 2, "disagree": 0}, "on_each_pair's_order": {"agree": 0, "disagree": 0, "too_close_to_tell": 1}, "mean_difference": 0.35, "mean_absolute_difference_as_percent_of_the_mean_size": 10.1, "mean_absolute_difference_in_changes_between_members_as_percent_of_their_mean_size": 100.0}}}, {"quantity": "the fall in the conductivity, as a mean over directions, at 300 K with 1e20 defects per cm³, in per cent", "methods_and_checks": ["Each value is from VASP's force constants in that method, our T-matrix for one defect, and phono3py's Boltzmann equation, with our own sum over the three lowest branches. HSE06 and PBEsol take part of their force constants from r²SCAN, so the three aren't independent. Scattering by free carriers is left out, and for dopants that give them the measured added resistivity is typically four times r²SCAN's. For other impurities r²SCAN's is typically off by a factor of 1.6, either way. Both missed our pass mark of 1.5. Defects nearly always lower the conductivity, so the tally of signs says little here."], "members": [{"member": "a charge of +3", "r²SCAN": 62.1, "HSE06": 64.1, "PBEsol": 63.9}, {"member": "a charge of +1", "r²SCAN": 62.5, "HSE06": 64.4, "PBEsol": 63.9}], "agreement": {"margin": 1.0, "all methods": {"on_each_member's_sign": {"agree": 2, "disagree": 0}, "on_each_pair's_order": {"agree": 0, "disagree": 0, "too_close_to_tell": 1}}, "HSE06 against r²SCAN": {"on_each_member's_sign": {"agree": 2, "disagree": 0}, "on_each_pair's_order": {"agree": 0, "disagree": 0, "too_close_to_tell": 1}, "mean_difference": 1.95, "mean_absolute_difference_as_percent_of_the_mean_size": 3.1, "mean_absolute_difference_in_changes_between_members_as_percent_of_their_mean_size": null}, "PBEsol against r²SCAN": {"on_each_member's_sign": {"agree": 2, "disagree": 0}, "on_each_pair's_order": {"agree": 0, "disagree": 0, "too_close_to_tell": 1}, "mean_difference": 1.6, "mean_absolute_difference_as_percent_of_the_mean_size": 2.6, "mean_absolute_difference_in_changes_between_members_as_percent_of_their_mean_size": null}}}, {"quantity": "the guest's mean stiffness against being moved alone, as a change in per cent from that of the atom that it replaces", "methods_and_checks": ["Each value is from VASP's force constants in that method, our T-matrix for one defect, and phono3py's Boltzmann equation, with our own sum over the three lowest branches. HSE06 and PBEsol take part of their force constants from r²SCAN, so the three aren't independent. Scattering by free carriers is left out, and for dopants that give them the measured added resistivity is typically four times r²SCAN's. For other impurities r²SCAN's is typically off by a factor of 1.6, either way. Both missed our pass mark of 1.5."], "members": [{"member": "a charge of +3", "r²SCAN": -41.0, "HSE06": -42.0, "PBEsol": -43.0}, {"member": "a charge of +1", "r²SCAN": -47.0, "HSE06": -48.0, "PBEsol": -48.0}], "agreement": {"margin": 2.0, "all methods": {"on_each_member's_sign": {"agree": 2, "disagree": 0}, "on_each_pair's_order": {"agree": 1, "disagree": 0}}, "HSE06 against r²SCAN": {"on_each_member's_sign": {"agree": 2, "disagree": 0}, "on_each_pair's_order": {"agree": 1, "disagree": 0}, "mean_difference": -1.0, "mean_absolute_difference_as_percent_of_the_mean_size": 2.3, "mean_absolute_difference_in_changes_between_members_as_percent_of_their_mean_size": 0.0}, "PBEsol against r²SCAN": {"on_each_member's_sign": {"agree": 2, "disagree": 0}, "on_each_pair's_order": {"agree": 1, "disagree": 0}, "mean_difference": -1.5, "mean_absolute_difference_as_percent_of_the_mean_size": 3.4, "mean_absolute_difference_in_changes_between_members_as_percent_of_their_mean_size": 16.7}}}]}